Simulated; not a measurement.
{"formula": "F", "space_group": "Cmce", "property": "electric field gradients and quadrupole couplings", "method": {"name": "r²SCAN+rVV10", "program": "dft", "known_error": "In our tests on 74 crystals, 83 quadrupole couplings of various elements lay typically 10% from the measured ones, and within 25% four times in five, though small ones can be far off."}, "notes": ["The gradients are for atoms at rest. Vzz is the tensor's principal value of largest size.", "The remaining notes are on the crystal's structure and ground state.", "In a crystal of molecules, the gap in r²SCAN+rVV10 was typically 35 to 45% narrower than by G₀W₀ in our tests."], "values": {"sites": {"F": {"Vzz_1e21_V_per_m2": 62.2, "asymmetry": 0.01, "Vzz_axis": "towards a neighbouring F"}}}, "structure": {"cell": {"a": 4.928, "b": 3.247, "c": 6.503}, "sites": [["F", "8f", 0, 0.0958, 0.0965]], "relaxed_in": "r²SCAN+rVV10", "starting_structure": "a calculated one from the Materials Project"}, "ground_state": {"method": "r²SCAN+rVV10", "program": "dft", "energy_above_hull_meV_per_atom": 0, "magnetic_order": "none"}, "notes_on_the_results": {"notes": ["Among the atoms of F, Vzz lies along 2 different directions.", "By Löwdin's projections, F's p orbital along the axis of Vzz holds 1.05 electrons, and the two across it 1.99 each on average. These counts move charge from anions to cations, so they compare only between sites with like neighbours, and to about 0.03 electron. In our tests such counts followed large changes of a gradient, but not always those of about 10%.", "The remaining notes are on the crystal's structure and ground state.", "The crystal's relaxation began in space group C2/c with 4 atoms in the primitive cell, and ended within 0.03 Å of the higher symmetry of space group Cmce."]}, "run_times": {"this_property": ["r²SCAN+rVV10 single point with electric field gradients (4 atoms, 768 k-points): 6 s on 4 vCPUs (Intel Xeon).", "r²SCAN+rVV10 single point (4 atoms, 768 k-points): 10 s on 4 vCPUs (Intel Xeon).", "Together these used 64 vCPU-seconds."]}}